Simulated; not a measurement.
{"material": "amorphous La₀.₆Hf₀.₄O₁.₄₆N₀.₁₆ on 4H-SiC", "family": "amorphous insulators on GaN and silicon carbide", "design": {"channel": "4H-SiC", "host": "La", "guest": "Hf", "share": 0.4, "nitrogen": 0.1}, "what": "band alignment of amorphous La₀.₆Hf₀.₄O₁.₄₆N₀.₁₆ on 4H-SiC(0001)", "method": "The line-up is the mean of 10 stacks in r²SCAN, and the insulator's edges are the median of 6 vibrating cells in dielectric-dependent PBE0. All were quenched with the learned potential PET-MAD. The channel's edges are HSE06's, with spin–orbit coupling. The code is our DFT code, but for the channel's lattice and spin–orbit shift and the permittivity, which are VASP's. The interfaces are abrupt, with no interlayer. A stack has a gap if r²SCAN gives it over 0.3 eV at its one k-point. The others are averaged in, and the barriers are unsound if they are the majority. The optical permittivity is from r²SCAN in VASP.", "check_against_measurements": {"summary": "Barriers for holes were compared with 18 photoemission values from three groups, mostly of simple oxides on GaN. A change of insulator within one group's values was 0.63 eV off, against 1.03 eV for predicting no change, but among the metal oxides alone it was hardly better than predicting no change. Barriers for electrons failed the same check (1.6 eV off, no better than no change), and oxynitrides, the interface's own dipole and the other properties are unchecked.", "properties": {"barrier for holes": {"bar": "missed, with an error in a change of 0.63 eV, where 0.5 was allowed and predicting no change gives 1.03", "least_change_taken_as_resolved": "0.65 eV"}}, "failed": {"barrier for electrons": "an error in a change of 1.63 eV, against a bar of 0.50 and 1.60 for predicting no change"}}, "known_limit": "Against 12 measured cases on GaN and SiC, ten of this method's conduction edges were within about 0.8 eV, as often high as low. MgO's was about 3 eV too low, and that of an oxide of Al and Ti 1.5 eV too high. So a change in the barrier for electrons between insulators was no better than predicting none.", "caveats": ["By our own rule, a cell is partly crystallised if its cations' strongest Bragg peak is over half a perfect crystal's. Glassy ones have 0.15 to 0.4 of it, and some lie between.", "The hybrid's gaps of these glasses can miss those of real films by about 2 eV either way. Silica's is 9.9 eV against a measured 8.9 (Afanas'ev and Stesmans, 2000), and MgO's barriers on GaN are 2.3 eV for holes and 0.1 for electrons, against a measured 1.2 and 2.8 (Supardan and colleagues, 2019)."], "percent_of_stacks_with_a_gap": 90.0, "channel_gap_ev": 3.137, "values": {"electron_barrier_ev": 0.317, "hole_barrier_ev": 1.124, "insulator_gap_ev": 4.579, "density_g_cm3": 7.251, "optical_permittivity": 4.419}, "standard_errors_of_sampling": {"electron_barrier_ev": 0.162, "hole_barrier_ev": 0.164, "insulator_gap_ev": 0.063, "density_g_cm3": 0.071, "optical_permittivity": 0.054}, "partly_crystallised_but_counted_with_the_rest": {"stacks": "2 of 10", "cells_of_the_glass": "0 of 6"}, "definitions": "The barrier for holes is the channel's valence edge less the insulator's, and that for electrons is the insulator's conduction edge less the channel's. By our own rule, the glass's valence edge passes over one filled level for every 20 anions, which in oxides usually puts it 0.2 to 0.7 eV under the highest, and with nitrogen can put it further. Its conduction edge passes over up to as many empty levels that are spread over fewer than ten atoms.", "run_times": ["r²SCAN and HSE06 on the channel's crystal in our DFT code (8 atoms): 8 s on 16 vCPUs (Intel Xeon).", "melt, quench and vibrations of the glass with PET-MAD, 6 runs (97 atoms): 1,845 to 2,354 s each on 4 vCPUs (AMD EPYC).", "r²SCAN relaxation of the glass in our DFT code, 6 runs (97 atoms): 405 to 953 s each on 16 vCPUs (AMD EPYC, Intel Xeon).", "levels of the glass in our DFT code, once with HSE06 and twice with dielectric-dependent PBE0, 6 runs (97 atoms): 450 to 757 s each on 16 vCPUs (AMD EPYC, Intel Xeon).", "melt and quench of the insulator on the channel with PET-MAD, 10 runs (271 atoms): 576 to 1,571 s each on 16 vCPUs (AMD EPYC, Intel Xeon).", "r²SCAN relaxation of the stack in our DFT code, 10 runs (367 atoms): 285 to 672 s each on 16 vCPUs (AMD EPYC, Intel Xeon)."]}